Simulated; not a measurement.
{"formula": "YbSe", "space_group": "Fm-3m", "property": "the elastic constants, and the bulk, shear and Young's moduli", "method": {"name": "small strains, starting from the crystal as relaxed in RPBE", "program": "our DFT code", "run_in": "RPBE", "as_run": ["Our DFT code strained the relaxed crystal, in RPBE."], "in_general": "The cell is strained slightly along each independent direction, its atoms are relaxed, and the elastic constants are read from the stresses, in the ground state's own method and magnetic order. The moduli are Hill's means for a dense polycrystal at 0 K. They say how a perfect crystal gives at first, and nothing of when it yields or breaks. Our DFT code, VASP or ABINIT gives the forces and stresses, and our own scripts fit the constants to them. Outside our DFT code they also relax the atoms, and they correct VASP's stress for its cutoff."}, "notes": ["Our DFT code strained the relaxed crystal, in RPBE."], "structure": {"cell": {"a": 5.957}, "sites": [["Yb", "4a", 0, 0, 0], ["Se", "4b", 0.5, 0.5, 0.5]], "relaxed_in": "RPBE", "starting_structure": "a measured one from the Crystallography Open Database"}, "values": {"bulk_modulus_in_GPa": 43, "shear_modulus_in_GPa": 35, "Young's_modulus_in_GPa": 82}, "notes_on_the_results": {"notes": ["Elastic constants in GPa (atoms relaxed under strains of about 2%): C₁₁ = 109, C₁₂ = 9.9, C₄₄ = 27.1.", "A polycrystal, by Hill's mean: bulk modulus 42.9 GPa, shear modulus 34.6 GPa, Young's modulus 81.8 GPa, Poisson's ratio 0.18."]}, "run_times": {"this_calculation": ["Our DFT code, RPBE relaxation in a fixed cell for the elastic constants, 2 runs (2 atoms, 19×19×19 k-mesh, 1 step): 8 to 14 s each on 16 vCPUs."]}}